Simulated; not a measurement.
{"formula": "YRh2IrC", "space_group": "P4/mmm", "property": "optical response and colour of a metal", "method": {"name": "r²SCAN", "program": "dft", "known_error": "In our tests on 21 metals, its reflectance near 633 nm missed the measured one by 4 percentage points in the median, but by 19 to 28 in copper, TiN and AuAl₂, and in an earlier test by 38 in VN."}, "notes": ["The spectrum is that of independent particles, without local fields or spin–orbit coupling. The free electrons' damping isn't calculated, but taken as 0.1 eV. The transitions between bands are smeared by 0.1 eV, and their lifetimes, which would smooth peaks and dips, are left out.", "A reflectance is a flat surface's at normal incidence, and the colour is that of its mirror reflection in daylight. They and ε are means over polarisations. The film is free-standing and has that mean ε, and the sunlight is AM1.5G. The sphere is far smaller than the wavelength, and a value for a range is a mean over photon energy.", "The lowest plasmon is taken as the first energy at which ε₁ rises through zero with an ε₂ under 2, or under 5 if that zero is sharp. The strongest peak of energy loss can lie far higher. Over 8 eV ε₁ often grazes zero, so the plasmon can be many eV wide, and another zero could have counted. Its energy hasn't been tested against measurement."], "values": {"unscreened_plasma_energy_of_free_electrons_eV": 1.86, "least_unscreened_plasma_energy_over_polarisations_eV": 1.81, "polarisation_of_plasmon_and_onset": "none, as they are those of the mean ε", "lowest_plasmon_eV": 13.36, "interband_onset_eV": null, "reflectance_percent": {"450 nm": 51, "550 nm": 53, "633 nm": 54, "650 nm": 53}, "permittivity_at_633_nm": {"ε1": 12, "ε2": 27}, "interband_ε2": {"0.5 eV": 31, "0.75 eV": 35, "1 eV": 22, "1.25 eV": 19, "1.5 eV": 22, "2 eV": 27, "3 eV": 17, "5 eV": 11}, "colour_CIELAB": {"L*": 78, "a*": 2, "b*": 2, "C*": 3}, "sunlight_absorbed_by_an_opaque_piece_percent": 49, "daylight_through_a_10_nm_film_percent": 20, "width_of_hyperbolic_range_eV": 0.0, "absorption_of_a_small_sphere_in_water_um2_per_um3": {"400 to 700 nm": 11, "700 to 1350 nm": 3.7}, "mean_interband_ε2_from_800_to_2500_nm": 26}, "structure": {"cell": {"a": 4.219, "c": 4.062}, "sites": [["Y", "1a", 0, 0, 0], ["Rh", "2e", 0, 0.5, 0.5], ["Ir", "1c", 0.5, 0.5, 0], ["C", "1d", 0.5, 0.5, 0.5]], "relaxed_in": "r²SCAN", "starting_structure": "a calculated one from the Alexandria database"}, "ground_state": {"method": "r²SCAN", "program": "dft", "energy_above_hull_meV_per_atom": 68, "magnetic_order": "none"}, "notes_on_the_results": {"notes": ["The free electrons' plasma energy is 1.86 eV (1.9 across c and 1.8 along c). The mean ε₁ first rises through zero at 0.24 eV, but with an ε₂ of 67 that is too damped to count as a plasmon. The lowest zero that is sharp, or has little loss, is the plasmon at 13.36 eV.", "Up to 8 eV, the mean ε₂ of the transitions between bands has local peaks of 27 at 2.0 eV and 16 at 4.5 eV. It is already over 1 at 0.3 eV, the lowest energy that is looked at, so no onset is given. A clear window, in which it stays under 1 just above the plasmon, is looked for only where the plasmon lies under 5 eV.", "At 633 nm, by axis, ε is 11 + 32i across c and 14 + 17i along c. Depending on the polarisation, it reflects 57% across c and 46% along c, a contrast of 11 points.", "Between 0.5 and 5 eV, a small sphere of it in water absorbs with its most prominent peak at 3.33 eV, where its cross-section for each volume is 26 μm² per μm³ and ε is 1.3 + 11i for the polarisation that absorbs most. By 5 eV that cross-section has risen further, to 48. The sphere's plasmon needs ε₁ near −3.5 and a small ε₂.", "From 7.41 eV to 7.62 eV, ε₁ is negative for one polarisation and positive for another, and that is the widest of several such stretches. But to count as hyperbolic it has to be larger in size than ε₂ in both, and no such range is 0.05 eV wide. Within that stretch it comes nearest at 7.58 eV, where ε is 0.23 + 5.2i across c and −0.18 + 3.9i along c.", "The remaining notes are on the crystal's structure and ground state.", "Spin–orbit coupling takes the ground state's density of states at the Fermi level from 0.15 to 0.09 per eV per atom."]}, "run_times": {"this_property": ["r²SCAN single point with independent-particle optics (5 atoms, 800 k-points, 200-point k-mesh for the optics, 77 bands, k·p interpolation between the k-points): 44 s on 4 vCPUs (Intel Xeon)."]}}